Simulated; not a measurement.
{"material": "amorphous SiO₂/largely crystalline HfO₂ with an oxide layer of 50% Ag and 50% Lu, at 10.9×10¹⁴ cations/cm²", "family": "thinner and thicker dipole layers between amorphous silica and largely crystalline hafnia", "design": {"dopant": "Lu", "codopant": "Ag", "share": 50, "cations": 12}, "added_cations_1e14_per_cm2": {"Ag": 5.44, "Lu": 5.44}, "method": "Learned potentials made this structure. NEP89 quenched the two films, and PET-MAD relaxed them, and then, with every mass set to 25 u, melted the middle of the stack at 5000 K, held it at 3200 K for 4.5 ps, cooled it to 1400 K in 9 ps and then to 100 K, and relaxed it. r²SCAN at 500 eV (PAW, Γ point, dipole correction) then relaxed it for up to 12 steps, towards 0.12 eV/Å. Atoms tagged 0 stayed where the potentials put them, and those tagged 2 moved as one body. The undoped stacks' and crystalline oxides' values were calculated beforehand in the DFT code, with the same PAW files. A threshold shift is the vacuum step of a blank, which is the same stack with a layer of HfO₂, less this stack's. The blank's layer has as many cations as this one. What HSE06 adds to the blank is taken from a blank with eight. No cell was tested for whether bonds still join the silica to the hafnia.", "check_against_measurements": "At this dose the method failed its check. With La, Al and Y, mean shifts from the blank were 0.37 V off, where predicting no shift gives 0.29, though the three came out in the measured order. From the stack with no layer, which wasn't the check's zero, they were 0.20 V off. The measured values were interpolated or scaled from other doses, and the other elements and quantities are unchecked at this one. No measured shift was compared for Ag. No measured shift was compared for Lu.", "limits": "There is no silicon channel, gate metal or fixed charge, and the layer was put at the interface by hand. The potentials have no explicit long-range electrostatics. PET-MAD's energies favour large dipoles more than r²SCAN's do, so it probably exaggerates differences between layers. The slab's free faces can set its gap. The melt's height is fixed by an assumed volume for each oxide, which the added thickness mostly repeats.", "note": "This is one small glass. Its step scatters from glass to glass by 0.6 to 1.2 V, depending on the layer, so only the mean of many is a prediction. A state's shares are as the DFT code divides it among the atoms, and another division would give other shares.", "zero_of_the_shifts": "The blank only adds HfO₂ to HfO₂, which should shift nothing, yet its vacuum step lies 0.41 ± 0.05 V from that of the stack with no layer, for an unknown cause. So the zero of these shifts is unsure by about that much, and those from the blank were mostly more negative than the measured ones.", "threshold_shift_of_all_cells_V": {"mean": -1.001, "standard_error": 0.092, "cells": 122, "mean_from_the_stack_with_no_layer": -0.573}, "r2SCAN": {"vacuum_step_hafnia_less_silica_eV": -0.872, "slab_gap_eV": 2.479, "highest_filled_state_shares": {"O": 0.33, "Si": 0.02, "Hf": 0.0, "Ag": 0.64, "Lu": 0.0}, "lowest_empty_state_shares": {"O": 0.47, "Si": 0.05, "Hf": 0.02, "Ag": 0.42, "Lu": 0.04}, "threshold_shift_V": -0.736, "largest_force_left_eV_per_angstrom": 0.16, "dopants": {"Ag": {"effective_coordination_number": 2.94, "oxygen_bond_angstrom": 2.323, "share_of_its_oxygens_on_Si": 0.67, "share_of_its_oxygens_on_Hf": 0.27}, "Lu": {"effective_coordination_number": 4.83, "oxygen_bond_angstrom": 2.179, "share_of_its_oxygens_on_Si": 0.64, "share_of_its_oxygens_on_Hf": 0.41}}, "Si_O_Si_bridges": 38, "oxygens_on_one_Si": 20, "O_O_bonds": 0}, "structure_from_the_learned_potentials": {"cell_angstrom": [10.5, 10.5, 30.0], "elements": "O Si O O O O Si O O O Si O O O Si O O Si O Si O Si O O O Si O Si Si O Si Si O O O O Si O O O O O Si O O O O O Si Si Si Si O O O O O O O O Si O O Si Si Si O O Si O Si O Hf O O O Hf Hf Hf O O O Hf Hf O O O Hf Hf O O Hf O O O O Hf O O Hf Hf Hf O O O O O O Hf O Hf O O O O O Hf O Hf Hf O Hf O Hf O O O O O O Hf O Hf O O O O O Hf Hf O O O O Ag Lu Lu O Ag Lu Lu O O O O Ag Ag O O Ag Ag Lu O O O O Lu O", "tags": "101011110110010110111010100010111101110000100001001010100100000101101100222222211122122112121111122112221122211121212121212121212211221212111211111111111111111111111111", "positions_angstrom": [[3.737, 4.294, 18.951], [9.276, 6.598, 8.806], [0.323, 1.4, 10.256], [2.996, 5.014, 5.089], [5.104, 3.48, 12.876], [10.331, 7.649, 14.804], [9.551, 1.584, 11.228], [6.12, 9.867, 9.976], [1.563, 6.036, 6.82], [8.86, 6.355, 10.336], [1.942, 10.292, 14.286], [9.256, 2.443, 7.373], [2.486, 1.594, 8.813], [1.049, 7.057, 12.431], [8.118, 1.306, 7.262], [8.427, 0.389, 10.928], [4.394, 5.998, 12.211], [5.619, 5.34, 8.36], [3.965, 10.059, 11.534], [4.567, 9.441, 10.213], [8.834, 2.989, 11.035], [3.418, 9.474, 7.343], [1.7, 5.887, 20.892], [8.483, 7.932, 8.288], [5.81, 0.51, 13.938], [4.455, 5.193, 5.792], [5.246, 6.572, 5.429], [1.819, 4.564, 6.156], [3.6, 3.024, 17.838], [4.248, 5.209, 7.45], [9.365, 2.07, 14.195], [1.418, 2.508, 9.689], [5.933, 6.092, 17.635], [4.998, 2.952, 17.004], [0.328, 7.123, 8.752], [2.859, 4.467, 13.859], [0.094, 8.04, 13.293], [2.139, 3.259, 10.888], [0.644, 3.569, 8.66], [4.739, 2.2, 7.506], [10.146, 8.079, 6.378], [4.772, 8.794, 6.767], [8.213, 6.762, 11.787], [6.522, 4.073, 7.841], [7.016, 1.912, 6.228], [3.622, 9.763, 8.946], [6.17, 6.789, 7.888], [6.168, 1.778, 11.083], [5.922, 2.996, 6.75], [5.887, 7.631, 6.514], [6.998, 0.742, 10.164], [8.675, 8.676, 6.862], [2.628, 1.173, 13.686], [8.685, 10.321, 6.911], [0.84, 9.532, 13.316], [0.257, 4.085, 6.053], [2.465, 3.141, 6.678], [7.939, 5.465, 12.652], [2.119, 8.528, 7.196], [7.323, 1.287, 8.677], [10.026, 3.853, 7.507], [3.101, 0.407, 6.61], [5.366, 3.873, 5.49], [5.308, 6.632, 11.022], [0.922, 7.451, 7.259], [4.357, 4.802, 13.426], [6.684, 7.363, 11.486], [9.201, 5.213, 7.907], [10.328, 0.594, 16.529], [5.57, 5.382, 9.983], [3.167, 1.871, 7.358], [7.318, 8.254, 6.024], [9.611, 2.404, 23.382], [8.256, 9.408, 24.842], [3.006, 5.904, 24.852], [8.256, 5.904, 24.843], [9.624, 5.903, 23.375], [6.955, 4.152, 24.481], [9.624, 9.405, 23.373], [8.351, 5.526, 16.034], [9.094, 0.864, 15.379], [4.317, 7.466, 19.267], [1.709, 7.654, 24.482], [6.961, 7.655, 24.473], [10.448, 1.888, 17.506], [8.198, 0.668, 22.892], [5.806, 2.406, 24.91], [5.288, 5.641, 19.415], [8.094, 7.654, 20.781], [2.948, 4.147, 22.901], [1.566, 2.318, 21.099], [1.701, 0.656, 24.489], [6.456, 3.891, 19.548], [3.679, 9.495, 21.157], [9.401, 5.864, 21.178], [6.883, 6.08, 20.651], [6.237, 2.108, 18.404], [0.554, 2.404, 24.911], [5.477, 4.152, 23.097], [0.103, 2.208, 19.656], [2.668, 4.08, 20.798], [4.372, 5.905, 23.379], [0.228, 4.152, 23.099], [5.816, 5.91, 24.902], [4.154, 5.778, 21.231], [9.18, 2.458, 21.197], [2.96, 7.656, 22.897], [5.476, 0.658, 23.097], [4.36, 2.406, 23.388], [9.167, 0.602, 19.37], [3.053, 0.904, 20.676], [1.135, 3.987, 19.359], [5.817, 9.403, 24.903], [9.192, 7.64, 19.058], [5.487, 7.656, 23.085], [2.388, 3.158, 16.832], [6.954, 0.657, 24.48], [6.213, 0.362, 17.352], [4.371, 9.406, 23.381], [10.436, 9.405, 19.327], [2.997, 2.407, 24.87], [2.981, 7.577, 20.706], [8.198, 4.145, 22.893], [8.022, 4.252, 20.732], [0.564, 5.908, 24.906], [9.515, 9.28, 21.226], [3.005, 9.407, 24.853], [1.311, 7.936, 19.56], [0.228, 0.659, 23.098], [2.947, 0.668, 22.902], [6.557, 6.22, 15.842], [3.052, 9.27, 14.814], [1.703, 4.152, 24.488], [8.248, 2.406, 24.861], [9.223, 4.16, 19.153], [0.238, 7.655, 23.088], [7.862, 2.615, 13.993], [8.211, 7.657, 22.888], [7.89, 0.4, 20.861], [0.212, 5.862, 19.465], [6.918, 9.182, 20.552], [0.564, 9.402, 24.904], [6.415, 1.41, 20.258], [1.293, 0.368, 19.625], [5.225, 9.04, 15.39], [7.205, 3.548, 12.178], [4.498, 1.335, 12.517], [9.07, 8.002, 12.49], [1.943, 7.775, 10.537], [1.943, 2.887, 14.86], [6.821, 1.353, 15.59], [7.241, 8.046, 15.777], [5.212, 5.526, 14.576], [3.719, 1.705, 18.836], [4.082, 2.521, 21.328], [1.406, 5.058, 11.677], [7.27, 9.575, 13.047], [7.684, 2.689, 17.153], [4.43, 7.778, 10.292], [3.333, 7.647, 13.436], [5.367, 9.12, 18.305], [9.37, 7.448, 16.574], [1.136, 0.565, 15.543], [10.323, 3.152, 14.918], [9.98, 1.457, 12.835], [0.071, 5.869, 17.478], [9.454, 3.974, 16.949], [10.135, 9.642, 17.251]]}, "structure_after_r2SCAN": {"cell_angstrom": [10.5, 10.5, 30.0], "elements": "O Si O O O O Si O O O Si O O O Si O O Si O Si O Si O O O Si O Si Si O Si Si O O O O Si O O O O O Si O O O O O Si Si Si Si O O O O O O O O Si O O Si Si Si O O Si O Si O Hf O O O Hf Hf Hf O O O Hf Hf O O O Hf Hf O O Hf O O O O Hf O O Hf Hf Hf O O O O O O Hf O Hf O O O O O Hf O Hf Hf O Hf O Hf O O O O O O Hf O Hf O O O O O Hf Hf O O O O Ag Lu Lu O Ag Lu Lu O O O O Ag Ag O O Ag Ag Lu O O O O Lu O", "tags": "101011110110010110111010100010111101110000100001001010100100000101101100222222211122122112121111122112221122211121212121212121212211221212111211111111111111111111111111", "positions_angstrom": [[3.07, 4.268, 18.794], [9.276, 6.598, 8.806], [0.264, 1.336, 10.131], [2.996, 5.014, 5.089], [4.933, 3.388, 12.707], [10.23, 7.433, 14.711], [9.492, 1.518, 11.112], [6.128, 9.755, 9.919], [1.563, 6.036, 6.82], [8.787, 6.332, 10.305], [1.759, 10.202, 14.272], [9.256, 2.443, 7.373], [2.486, 1.594, 8.813], [0.929, 7.094, 12.264], [8.118, 1.306, 7.262], [8.397, 0.291, 10.87], [4.215, 5.919, 12.098], [5.619, 5.34, 8.36], [3.912, 9.9, 11.483], [4.581, 9.329, 10.163], [8.72, 2.891, 10.904], [3.418, 9.474, 7.343], [1.04, 5.764, 20.739], [8.483, 7.932, 8.288], [5.586, 0.308, 13.827], [4.455, 5.193, 5.792], [5.246, 6.572, 5.429], [1.819, 4.564, 6.156], [2.79, 2.999, 17.737], [4.248, 5.209, 7.45], [9.186, 1.93, 14.003], [1.376, 2.472, 9.671], [5.413, 6.131, 17.483], [4.212, 2.734, 16.998], [0.328, 7.123, 8.752], [2.681, 4.41, 13.708], [-0.054, 7.95, 13.232], [2.03, 3.189, 10.926], [0.644, 3.569, 8.66], [4.739, 2.2, 7.506], [10.146, 8.079, 6.378], [4.772, 8.794, 6.767], [8.123, 6.648, 11.762], [6.522, 4.073, 7.841], [7.016, 1.912, 6.228], [3.622, 9.763, 8.946], [6.17, 6.789, 7.888], [6.066, 1.632, 11.025], [5.922, 2.996, 6.75], [5.887, 7.631, 6.514], [6.971, 0.651, 10.122], [8.675, 8.676, 6.862], [2.464, 1.04, 13.621], [8.685, 10.321, 6.911], [0.617, 9.476, 13.319], [0.257, 4.085, 6.053], [2.465, 3.141, 6.678], [7.899, 5.31, 12.568], [2.119, 8.528, 7.196], [7.323, 1.287, 8.677], [10.026, 3.853, 7.507], [3.101, 0.407, 6.61], [5.366, 3.873, 5.49], [5.212, 6.551, 10.99], [0.922, 7.451, 7.259], [4.186, 4.698, 13.275], [6.577, 7.246, 11.533], [9.201, 5.213, 7.907], [10.124, 0.468, 16.405], [5.56, 5.308, 9.976], [3.167, 1.871, 7.358], [7.318, 8.254, 6.024], [8.884, 2.295, 23.182], [7.529, 9.299, 24.643], [2.278, 5.795, 24.652], [7.529, 5.794, 24.644], [8.897, 5.794, 23.175], [6.227, 4.042, 24.282], [8.896, 9.296, 23.174], [7.95, 5.476, 15.968], [9.029, 0.665, 15.134], [3.645, 7.391, 19.065], [0.982, 7.544, 24.282], [6.234, 7.545, 24.274], [10.013, 1.737, 17.389], [7.47, 0.559, 22.692], [5.079, 2.297, 24.71], [4.627, 5.584, 19.204], [7.386, 7.558, 20.574], [2.22, 4.037, 22.701], [0.843, 2.24, 21.03], [0.974, 0.547, 24.29], [5.844, 3.849, 19.228], [3.009, 9.381, 20.983], [8.703, 5.761, 20.985], [6.195, 5.972, 20.475], [5.793, 2.131, 17.997], [-0.174, 2.295, 24.712], [4.749, 4.043, 22.898], [-0.524, 2.073, 19.542], [2.005, 3.947, 20.611], [3.644, 5.795, 23.18], [-0.499, 4.042, 22.899], [5.089, 5.8, 24.702], [3.49, 5.688, 21.035], [8.462, 2.34, 20.987], [2.233, 7.547, 22.698], [4.748, 0.549, 22.898], [3.632, 2.296, 23.189], [8.482, 0.48, 19.135], [2.312, 0.79, 20.549], [0.461, 3.862, 19.202], [5.09, 9.294, 24.704], [8.539, 7.519, 18.858], [4.759, 7.547, 22.886], [1.722, 3.344, 16.606], [6.227, 0.548, 24.281], [5.745, 0.275, 17.14], [3.644, 9.297, 23.182], [9.741, 9.277, 19.188], [2.27, 2.298, 24.67], [2.32, 7.469, 20.519], [7.471, 4.036, 22.693], [7.359, 4.157, 20.491], [-0.163, 5.798, 24.706], [8.775, 9.173, 21.041], [2.278, 9.298, 24.654], [0.625, 7.819, 19.432], [-0.5, 0.549, 22.899], [2.219, 0.559, 22.703], [6.203, 6.251, 15.757], [2.792, 9.114, 14.807], [0.976, 4.042, 24.288], [7.521, 2.297, 24.661], [8.572, 4.053, 18.924], [-0.489, 7.546, 22.889], [7.653, 2.287, 13.73], [7.484, 7.547, 22.688], [7.174, 0.331, 20.616], [-0.419, 5.777, 19.341], [6.221, 9.092, 20.314], [-0.164, 9.292, 24.705], [5.79, 1.363, 19.853], [0.532, 0.187, 19.683], [4.895, 8.912, 15.293], [7.059, 3.439, 12.037], [4.338, 1.242, 12.444], [8.922, 7.912, 12.472], [1.829, 8.441, 10.698], [1.652, 2.856, 14.63], [6.824, 0.822, 15.429], [6.984, 8.075, 15.604], [5.054, 5.394, 14.43], [2.448, 1.744, 18.716], [3.41, 2.393, 21.121], [1.306, 5.099, 11.517], [6.986, 9.341, 12.932], [7.245, 2.556, 16.695], [4.424, 7.689, 10.177], [3.082, 7.457, 13.449], [4.779, 9.086, 18.17], [9.069, 7.354, 16.393], [1.019, 0.491, 15.555], [10.014, 3.085, 14.761], [9.99, 1.434, 12.696], [-0.35, 5.781, 17.361], [9.147, 3.886, 16.763], [9.796, 9.526, 17.087]]}, "run_times": ["melt and quench of 2 cells with the learned potential PET-MAD, 64 runs (168 atoms): 2,308 to 5,326 s each on 4 vCPUs (AMD EPYC, Intel Xeon).", "r²SCAN relaxation, 125 runs (168 atoms): 147 to 1,434 s each on 16 vCPUs (AMD EPYC, Intel Xeon).", "HSE06 single point, 4 runs (168 atoms): 546 to 1,213 s each on 16 vCPUs (AMD EPYC, Intel Xeon)."]}